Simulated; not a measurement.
{"formula": "MgMoO4", "space_group": "P2/c", "property": "band gap under pressure", "method": {"name": "r²SCAN, from cells of slightly less and more volume with the shape and atoms relaxed, at 0 K", "program": "dft", "known_error": "In our tests of r²SCAN on nine mostly stiff crystals without moments, the gap's dE/d ln V was on average 1.0 eV from the measured one and its dE/dP 7 meV per GPa, though a soft crystal's error per GPa can be many times that."}, "notes": ["The remaining notes are on the crystal's structure and ground state.", "The gap in r²SCAN is typically 20 to 30% too narrow, by our tests."], "caution": "Some of these results are doubtful; see the notes after them.", "values": {"gap_slope_with_pressure_meV_per_GPa": 2.8, "gap_slope_with_log_volume_eV": -0.4, "least_direct_gap_slope_with_log_volume_eV": -0.8, "hydrostatic_bulk_modulus_GPa": 141}, "structure": {"cell": {"a": 4.69, "b": 5.701, "c": 4.884, "beta": 89.97}, "sites": [["Mg", "2e", 0, 0.1768, 0.25], ["Mo", "2f", 0.5, 0.6895, 0.25], ["O", "4g", 0.2438, 0.1217, 0.5975], ["O", "4g", 0.2836, 0.3932, 0.0592]], "relaxed_in": "r²SCAN", "starting_structure": "a calculated one from the Materials Cloud three-dimensional crystals database, as copied in the data set Massive Atomic Diversity"}, "ground_state": {"method": "r²SCAN", "program": "dft", "energy_above_hull_meV_per_atom": 6, "band_gap_eV": 2.91, "magnetic_order": "none"}, "notes_on_the_results": {"notes": ["With 2% less and more volume (steps of 0.02 in ln V), and the shape and atoms relaxed, the pressure changes by +2.97 and −2.67 GPa, which is a bulk modulus of 141 GPa. Each 1% of volume changes a by 0.34%, b by 0.41% and c by 0.25%, and the angles too.", "The r²SCAN gap changes by +9 meV when squeezed and by −7 meV when stretched, so dE/d ln V is −0.40 eV and dE/dP is 2.8 meV per GPa.", "The least direct gap changes by +17 meV when squeezed and by −15 meV when stretched, so its dE/d ln V is −0.80 eV and its dE/dP is 5.7 meV per GPa.", "In this method a strain lowers the structure's energy, so it is mechanically unstable, and these results are for it with its symmetry kept.", "A slope of under 1 eV in the volume is within the method's error, so even its sign is unsure.", "The remaining notes are on the crystal's structure and ground state.", "The crystal lies 6 meV per atom above another structure of this formula, a measured one (COD 2300504) in space group C2/m."]}, "run_times": {"this_property": ["r²SCAN relaxation in a fixed cell, 7 runs (12 atoms, 300 k-points): from 10 s (2 steps) to 43 s (7 steps) on 16 vCPUs, summing to 3.2 min.", "r²SCAN single point with band energies, 3 runs (12 atoms, 72 k-points): from 10 s to 17 s (both of those: bands at 97 k-points) on 4 vCPUs, summing to 42 s.", "Together these used 54 vCPU-minutes."]}}